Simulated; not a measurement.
{"material": "amorphous SiO₂/largely crystalline HfO₂ with an oxide layer of Pr, at 3.6×10¹⁴ cations/cm²", "family": "thinner and thicker dipole layers between amorphous silica and largely crystalline hafnia", "design": {"dopant": "Pr", "codopant": null, "share": 50, "cations": 4}, "added_cations_1e14_per_cm2": {"Pr": 3.63}, "method": "Learned potentials made this structure. NEP89 quenched the two films, and PET-MAD relaxed them, and then, with every mass set to 25 u, melted the middle of the stack at 5000 K, held it at 3200 K for 4.5 ps, cooled it to 1400 K in 9 ps and then to 100 K, and relaxed it. r²SCAN in our DFT code at 500 eV (PAW, Γ point, dipole correction) then relaxed it for up to 12 steps, towards 0.12 eV/Å. Atoms tagged 0 stayed where the potentials put them, and those tagged 2 moved as one body. The undoped stacks' and crystalline oxides' values were calculated beforehand in our DFT code, with the same PAW files. A threshold shift is the vacuum step of a blank, which is the same stack with a layer of HfO₂, less this stack's. The learned potential is poor for open 4f shells, so it melted La in place of Pr, and only the DFT relaxation tells the two apart. There Pr is trivalent, with its 4f electrons held in the core, so their levels are left out of the gap. The blank's layer has as many cations as this one. What HSE06 adds to the blank is taken from a blank with eight. No cell was tested for whether bonds still join the silica to the hafnia.", "check_against_measurements": "At this dose the method failed its check. With La, Al and Y, mean shifts from the blank were 0.165 V off, where predicting no shift gives 0.166, though the three came out in the measured order. From the stack with no layer, which wasn't the check's zero, they were 0.05 V off. The measured values were interpolated or scaled from other doses, and the other elements and quantities are unchecked at this one. No measured shift was compared for Pr.", "limits": "There is no silicon channel, gate metal or fixed charge, and the layer was put at the interface by hand. The potentials have no explicit long-range electrostatics. PET-MAD's energies favour large dipoles more than r²SCAN's do, so it probably exaggerates differences between layers. The slab's free faces can set its gap. The melt's height is fixed by an assumed volume for each oxide, which the added thickness mostly repeats.", "note": "This is one small glass. Its step scatters from glass to glass by 0.6 to 1.2 V, depending on the layer, so only the mean of many is a prediction. A state's shares are as our DFT code divides it among the atoms, and another division would give other shares.", "caution": "Some of these results are doubtful; see the notes after them.", "zero_of_the_shifts": "The blank only adds HfO₂ to HfO₂, which should shift nothing, yet its vacuum step lies 0.21 ± 0.05 V from that of the stack with no layer, for an unknown cause. So the zero of these shifts is unsure by about that much, and those from the blank were mostly more negative than the measured ones.", "threshold_shift_of_all_cells_V": {"mean": -0.309, "standard_error": 0.072, "cells": 127, "mean_from_the_stack_with_no_layer": -0.095}, "r2SCAN": {"vacuum_step_hafnia_less_silica_eV": -0.421, "slab_gap_eV": 3.977, "highest_filled_state_shares": {"O": 0.95, "Si": 0.0, "Hf": 0.04, "Pr": 0.0}, "lowest_empty_state_shares": {"O": 0.56, "Si": 0.06, "Hf": 0.07, "Pr": 0.31}, "threshold_shift_V": -1.121, "largest_force_left_eV_per_angstrom": 0.049, "dopants": {"Pr": {"effective_coordination_number": 5.17, "oxygen_bond_angstrom": 2.385, "share_of_its_oxygens_on_Si": 0.48, "share_of_its_oxygens_on_Hf": 0.62}}, "Si_O_Si_bridges": 43, "oxygens_on_one_Si": 10, "O_O_bonds": 0}, "structure_from_the_learned_potentials": {"cell_angstrom": [10.5, 10.5, 28.0], "elements": "O Si Si Si O O O Si O O O O O O O Si O O Si Si O O Si O O Si O O Si O Si O Si O Si O O O Si O O O O O Si Si O O O Si O O O O Si O O Si O O O O O Si O Si O Si Si Si O O O O O Hf O Hf O O Hf Hf Hf Hf Hf O O O Hf O O O O Hf O Hf O O O O O O O O O O O O O Hf O Hf Hf O Hf Hf O O O O Hf Hf O O O Hf O O Hf O Hf Hf Hf O O O Hf O O O O Hf O O Pr O O O O Pr Pr Pr O O", "tags": "1110101001101010110001001000111010000111111011110110101010000101001110101111211111112121212222212212122212221221222111112111222111222211221221211111111111", "positions_angstrom": [[10.217, 4.614, 14.263], [6.044, 9.576, 10.221], [0.772, 5.746, 13.91], [6.634, 8.382, 7.436], [6.465, 0.607, 10.676], [3.826, 2.789, 8.751], [8.364, 9.37, 13.738], [9.465, 2.589, 8.204], [0.504, 2.255, 7.74], [7.984, 6.791, 12.887], [0.355, 8.145, 10.792], [0.215, 10.23, 7.697], [2.349, 8.112, 12.608], [9.564, 5.928, 6.016], [4.504, 9.199, 10.11], [0.152, 10.073, 6.062], [10.35, 3.392, 11.765], [5.613, 3.307, 10.785], [8.408, 1.641, 5.767], [4.251, 2.934, 7.211], [5.741, 6.997, 7.438], [2.873, 1.078, 13.702], [5.97, 5.375, 7.359], [7.142, 5.053, 6.295], [6.348, 5.837, 11.232], [5.689, 0.572, 6.029], [8.088, 7.968, 6.892], [10.138, 7.206, 8.327], [9.284, 2.252, 11.384], [1.702, 5.137, 12.663], [5.56, 4.816, 10.173], [8.391, 1.663, 7.402], [2.891, 2.288, 10.018], [6.766, 9.087, 8.878], [2.854, 0.858, 6.074], [1.548, 0.157, 5.402], [4.211, 0.313, 5.359], [1.615, 1.237, 9.824], [10.183, 6.921, 9.912], [5.518, 1.626, 12.881], [4.156, 5.551, 10.101], [0.021, 6.999, 13.143], [2.218, 3.604, 10.635], [4.683, 4.481, 6.912], [7.829, 7.8, 14.152], [0.771, 8.195, 12.38], [6.675, 8.452, 11.334], [9.26, 2.184, 9.763], [3.076, 2.492, 6.15], [6.326, 2.044, 11.486], [0.458, 5.555, 10.324], [6.43, 4.784, 8.794], [8.613, 6.832, 10.313], [9.149, 4.119, 7.807], [7.458, 7.0, 11.388], [2.651, 0.53, 7.685], [0.421, 9.548, 13.244], [9.586, 7.378, 6.793], [9.504, 0.503, 5.368], [8.792, 3.213, 5.368], [6.974, 1.133, 5.178], [3.74, 1.451, 11.106], [6.045, 9.573, 6.523], [3.982, 0.899, 12.6], [5.433, 1.809, 7.065], [8.686, 4.574, 6.313], [9.504, 0.824, 12.132], [9.628, 10.498, 13.541], [1.047, 4.421, 11.355], [1.196, 0.878, 8.319], [7.781, 2.639, 11.91], [10.424, 8.464, 5.896], [8.449, 2.792, 19.215], [1.348, 5.14, 18.563], [1.356, 2.721, 19.203], [8.411, 6.805, 17.512], [10.191, 1.345, 21.007], [3.218, 4.01, 18.632], [4.835, 7.94, 19.161], [9.625, 5.198, 16.933], [6.17, 10.166, 14.095], [10.035, 4.041, 18.627], [10.396, 9.132, 18.722], [6.518, 9.321, 18.733], [6.691, 5.124, 22.395], [2.522, 10.464, 16.858], [4.942, 9.076, 22.76], [4.841, 10.167, 15.464], [4.942, 7.708, 21.289], [6.682, 5.473, 17.001], [3.186, 3.874, 20.809], [6.69, 6.592, 21.001], [10.194, 3.873, 20.812], [10.19, 5.122, 22.398], [3.189, 1.344, 21.004], [8.601, 1.293, 16.589], [4.938, 3.827, 22.76], [1.443, 9.073, 22.761], [7.287, 2.955, 16.899], [10.19, 6.592, 21.005], [2.977, 2.595, 17.218], [1.443, 3.826, 22.772], [1.44, 1.015, 22.822], [8.44, 1.019, 22.821], [4.81, 10.423, 18.564], [8.437, 6.271, 22.819], [6.698, 3.871, 20.812], [4.942, 1.017, 22.814], [5.048, 2.767, 19.014], [4.941, 2.458, 21.288], [6.698, 9.121, 20.806], [1.302, 1.412, 17.654], [1.44, 7.707, 21.286], [1.44, 6.269, 22.819], [8.441, 7.71, 21.287], [1.608, 6.574, 17.181], [8.375, 5.404, 19.041], [8.433, 6.99, 15.372], [6.266, 8.155, 14.29], [1.558, 7.887, 19.084], [10.191, 10.37, 22.392], [3.127, 9.32, 18.598], [1.484, 10.475, 19.126], [10.315, 7.722, 17.263], [3.192, 6.593, 21.005], [6.693, 10.373, 22.391], [10.193, 9.122, 20.805], [7.349, 0.3, 17.782], [6.797, 4.044, 18.676], [8.48, 8.264, 19.096], [1.44, 2.46, 21.296], [8.443, 2.462, 21.294], [3.19, 10.369, 22.391], [8.446, 3.827, 22.77], [3.236, 7.913, 17.031], [10.19, 2.629, 17.078], [3.19, 5.122, 22.396], [6.694, 1.344, 21.001], [5.026, 5.245, 19.009], [4.942, 6.27, 22.822], [8.444, 9.076, 22.762], [4.988, 6.593, 17.581], [3.19, 9.121, 20.804], [7.137, 1.029, 15.141], [2.738, 9.481, 14.8], [6.618, 7.961, 17.294], [3.396, 5.384, 17.092], [9.756, 0.879, 14.844], [4.542, 9.858, 12.762], [8.301, 4.471, 15.211], [4.137, 7.444, 11.414], [5.115, 1.506, 16.89], [1.569, 6.393, 15.156], [10.065, 0.101, 17.443]]}, "structure_after_r2SCAN": {"cell_angstrom": [10.5, 10.5, 28.0], "elements": "O Si Si Si O O O Si O O O O O O O Si O O Si Si O O Si O O Si O O Si O Si O Si O Si O O O Si O O O O O Si Si O O O Si O O O O Si O O Si O O O O O Si O Si O Si Si Si O O O O O Hf O Hf O O Hf Hf Hf Hf Hf O O O Hf O O O O Hf O Hf O O O O O O O O O O O O O Hf O Hf Hf O Hf Hf O O O O Hf Hf O O O Hf O O Hf O Hf Hf Hf O O O Hf O O O O Hf O O Pr O O O O Pr Pr Pr O O", "tags": "1110101001101010110001001000111010000111111011110110101010000101001110101111211111112121212222212212122212221221222111112111222111222211221221211111111111", "positions_angstrom": [[10.198, 4.717, 14.232], [6.052, 9.647, 10.199], [0.762, 5.832, 13.893], [6.634, 8.382, 7.436], [6.475, 0.686, 10.623], [3.826, 2.789, 8.751], [8.388, 9.519, 13.699], [9.465, 2.589, 8.204], [0.504, 2.255, 7.74], [7.923, 6.911, 12.95], [0.454, 8.216, 10.763], [0.215, 10.23, 7.697], [2.404, 8.164, 12.653], [9.564, 5.928, 6.016], [4.508, 9.298, 10.096], [0.152, 10.073, 6.062], [10.341, 3.474, 11.736], [5.59, 3.399, 10.801], [8.408, 1.641, 5.767], [4.251, 2.934, 7.211], [5.741, 6.997, 7.438], [2.844, 1.216, 13.64], [5.97, 5.375, 7.359], [7.142, 5.053, 6.295], [6.397, 5.911, 11.223], [5.689, 0.572, 6.029], [8.088, 7.968, 6.892], [10.138, 7.206, 8.327], [9.294, 2.319, 11.373], [1.709, 5.192, 12.666], [5.573, 4.902, 10.182], [8.391, 1.663, 7.402], [2.874, 2.323, 10.012], [6.766, 9.087, 8.878], [2.854, 0.858, 6.074], [1.548, 0.157, 5.402], [4.211, 0.313, 5.359], [1.614, 1.253, 9.82], [10.224, 6.992, 9.926], [5.52, 1.716, 12.846], [4.187, 5.666, 10.111], [0.028, 7.075, 13.078], [2.216, 3.646, 10.623], [4.683, 4.481, 6.912], [7.819, 7.997, 14.163], [0.835, 8.267, 12.368], [6.664, 8.532, 11.331], [9.276, 2.191, 9.756], [3.076, 2.492, 6.15], [6.322, 2.118, 11.442], [0.478, 5.614, 10.317], [6.43, 4.784, 8.794], [8.666, 6.965, 10.381], [9.149, 4.119, 7.807], [7.477, 7.095, 11.418], [2.651, 0.53, 7.685], [0.469, 9.625, 13.221], [9.586, 7.378, 6.793], [9.504, 0.503, 5.368], [8.792, 3.213, 5.368], [6.974, 1.133, 5.178], [3.766, 1.497, 11.067], [6.045, 9.573, 6.523], [3.974, 0.985, 12.576], [5.433, 1.809, 7.065], [8.686, 4.574, 6.313], [9.54, 0.915, 12.139], [9.689, 10.594, 13.541], [1.058, 4.484, 11.355], [1.196, 0.878, 8.319], [7.78, 2.701, 11.85], [10.424, 8.464, 5.896], [8.508, 3.087, 19.178], [1.412, 5.422, 18.541], [1.416, 3.02, 19.166], [8.476, 7.105, 17.53], [10.26, 1.663, 20.986], [3.282, 4.276, 18.605], [4.883, 8.242, 19.128], [9.692, 5.484, 16.933], [6.183, 10.393, 14.127], [10.1, 4.315, 18.601], [10.47, 9.42, 18.714], [6.568, 9.617, 18.716], [6.76, 5.442, 22.374], [2.467, 10.669, 16.816], [5.011, 9.394, 22.739], [4.856, 10.45, 15.472], [5.011, 8.026, 21.269], [6.735, 5.758, 17.01], [3.255, 4.191, 20.789], [6.759, 6.91, 20.98], [10.263, 4.191, 20.792], [10.259, 5.44, 22.377], [3.257, 1.662, 20.983], [8.673, 1.554, 16.559], [5.006, 4.144, 22.739], [1.512, 9.39, 22.74], [7.32, 3.231, 16.856], [10.258, 6.91, 20.984], [3.07, 2.829, 17.216], [1.511, 4.144, 22.751], [1.508, 1.333, 22.801], [8.509, 1.337, 22.8], [4.853, 10.706, 18.523], [8.506, 6.588, 22.798], [6.766, 4.189, 20.791], [5.01, 1.335, 22.793], [5.134, 3.068, 18.991], [5.01, 2.776, 21.268], [6.767, 9.439, 20.786], [1.358, 1.684, 17.629], [1.509, 8.025, 21.266], [1.508, 6.587, 22.798], [8.51, 8.027, 21.266], [1.644, 6.816, 17.146], [8.435, 5.709, 19.036], [8.472, 7.242, 15.388], [6.266, 8.368, 14.325], [1.636, 8.173, 19.05], [10.259, 10.687, 22.372], [3.173, 9.601, 18.555], [1.56, 10.776, 19.12], [10.378, 8.009, 17.246], [3.261, 6.911, 20.984], [6.762, 10.69, 22.37], [10.262, 9.44, 20.785], [7.364, 0.592, 17.724], [6.852, 4.342, 18.666], [8.544, 8.581, 19.076], [1.509, 2.778, 21.275], [8.511, 2.78, 21.273], [3.258, 10.687, 22.37], [8.514, 4.145, 22.75], [3.285, 8.167, 16.954], [10.242, 2.9, 17.034], [3.258, 5.439, 22.375], [6.763, 1.661, 20.981], [5.074, 5.546, 19.004], [5.011, 6.587, 22.801], [8.513, 9.394, 22.742], [5.036, 6.878, 17.572], [3.259, 9.439, 20.784], [7.201, 1.276, 15.088], [2.777, 9.654, 14.798], [6.678, 8.247, 17.291], [3.458, 5.644, 17.073], [9.836, 0.94, 14.864], [4.542, 9.958, 12.798], [8.274, 4.79, 15.262], [4.197, 7.557, 11.439], [5.242, 1.79, 16.901], [1.552, 6.519, 15.129], [10.079, 0.406, 17.502]]}, "notes_on_the_results": {"known_limit": "Where our DFT code holds a lanthanide's 4f shell in the core, it uses pslibrary's PAW files with an added f projector. That projector was set by agreement with VASP, so a repeat in VASP isn't wholly independent. "}, "run_times": ["melt and quench of 2 cells with the learned potential PET-MAD, 64 runs (154 atoms): 2,975 to 7,373 s each on 4 vCPUs (AMD EPYC, Intel Xeon).", "r²SCAN relaxation in our DFT code, 128 runs (154 atoms): 126 to 710 s each on 16 vCPUs (AMD EPYC, Intel Xeon).", "HSE06 single point in our DFT code, 4 runs (154 atoms): 412 to 942 s each on 16 vCPUs (AMD EPYC, Intel Xeon)."]}